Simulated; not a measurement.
{"material": "amorphous SiO₂/largely crystalline HfO₂ with an oxide layer of V, at 3.6×10¹⁴ cations/cm²", "family": "thinner and thicker dipole layers between amorphous silica and largely crystalline hafnia", "design": {"dopant": "V", "codopant": null, "share": 50, "cations": 4}, "added_cations_1e14_per_cm2": {"V": 3.63}, "method": "Learned potentials made this structure. NEP89 quenched the two films, and PET-MAD relaxed them, and then, with every mass set to 25 u, melted the middle of the stack at 5000 K, held it at 3200 K for 4.5 ps, cooled it to 1400 K in 9 ps and then to 100 K, and relaxed it. r²SCAN at 500 eV (PAW, Γ point, dipole correction) then relaxed it for up to 12 steps, towards 0.12 eV/Å. Atoms tagged 0 stayed where the potentials put them, and those tagged 2 moved as one body. The undoped stacks' and crystalline oxides' values were calculated beforehand in the DFT code, with the same PAW files. A threshold shift is the vacuum step of a blank, which is the same stack with a layer of HfO₂, less this stack's. The blank's layer has as many cations as this one. What HSE06 adds to the blank is taken from a blank with eight. No cell was tested for whether bonds still join the silica to the hafnia.", "check_against_measurements": "At this dose the method failed its check. With La, Al and Y, mean shifts from the blank were 0.165 V off, where predicting no shift gives 0.166, though the three came out in the measured order. From the stack with no layer, which wasn't the check's zero, they were 0.05 V off. The measured values were interpolated or scaled from other doses, and the other elements and quantities are unchecked at this one. No measured shift was compared for V.", "limits": "There is no silicon channel, gate metal or fixed charge, and the layer was put at the interface by hand. The potentials have no explicit long-range electrostatics. PET-MAD's energies favour large dipoles more than r²SCAN's do, so it probably exaggerates differences between layers. The slab's free faces can set its gap. The melt's height is fixed by an assumed volume for each oxide, which the added thickness mostly repeats.", "note": "This is one small glass. Its step scatters from glass to glass by 0.6 to 1.2 V, depending on the layer, so only the mean of many is a prediction. A state's shares are as the DFT code divides it among the atoms, and another division would give other shares.", "zero_of_the_shifts": "The blank only adds HfO₂ to HfO₂, which should shift nothing, yet its vacuum step lies 0.21 ± 0.05 V from that of the stack with no layer, for an unknown cause. So the zero of these shifts is unsure by about that much, and those from the blank were mostly more negative than the measured ones. This layer's mean shift is negative from the blank and positive from the stack with no layer, so the calculation doesn't show which way it moves a threshold.", "threshold_shift_of_all_cells_V": {"mean": -0.183, "standard_error": 0.064, "cells": 127, "mean_from_the_stack_with_no_layer": 0.032}, "r2SCAN": {"vacuum_step_hafnia_less_silica_eV": -0.838, "slab_gap_eV": 2.25, "highest_filled_state_shares": {"O": 0.95, "Si": 0.0, "Hf": 0.04, "V": 0.01}, "lowest_empty_state_shares": {"O": 0.22, "Si": 0.0, "Hf": 0.02, "V": 0.76}, "threshold_shift_V": -1.044, "largest_force_left_eV_per_angstrom": 0.078, "dopants": {"V": {"effective_coordination_number": 4.1, "oxygen_bond_angstrom": 1.743, "share_of_its_oxygens_on_Si": 0.4, "share_of_its_oxygens_on_Hf": 0.4}}, "Si_O_Si_bridges": 44, "oxygens_on_one_Si": 8, "O_O_bonds": 0}, "structure_from_the_learned_potentials": {"cell_angstrom": [10.5, 10.5, 28.0], "elements": "O O Si O O O O Si O O O Si O O O Si O Si Si O O O O O O O Si O Si Si O O O Si O O Si O Si O Si O O O O Si O O Si O Si O O O O Si O O Si O O Si Si O O Si Si O Si Si O O O Hf O Hf O Hf Hf Hf Hf Hf O O O O O Hf O O O O O O O Hf O Hf O Hf O Hf O O Hf O Hf O Hf O O O Hf O O O O Hf O O O O O Hf O Hf Hf O O O Hf O Hf O O O O Hf O Hf O O O O O V O O O V V O O V O O O O", "tags": "01110110011110011111010011011001010100000110011000001100011110110000110111122212122222121112121122212221112212111122212212121121121111112222212111111111111111", "positions_angstrom": [[8.967, 6.445, 8.249], [2.021, 0.304, 12.055], [3.014, 3.302, 11.591], [5.02, 6.795, 9.827], [9.405, 0.626, 8.135], [8.644, 6.653, 12.637], [9.332, 5.054, 10.467], [9.169, 3.607, 6.38], [5.308, 5.463, 5.421], [5.717, 9.364, 17.17], [7.719, 9.242, 12.601], [7.533, 7.741, 13.19], [4.096, 9.005, 12.066], [7.286, 8.563, 8.012], [1.901, 3.538, 7.662], [0.455, 0.73, 11.891], [8.212, 0.238, 10.498], [2.059, 4.37, 9.032], [9.463, 10.413, 9.558], [2.798, 9.532, 9.83], [4.008, 9.13, 7.501], [3.659, 4.674, 9.104], [6.119, 5.39, 7.854], [0.86, 5.498, 8.922], [3.736, 1.902, 11.245], [7.832, 1.372, 12.895], [3.455, 10.267, 8.497], [8.576, 3.951, 12.854], [2.677, 9.4, 11.448], [6.698, 5.622, 6.302], [3.082, 10.198, 5.339], [0.236, 0.533, 10.314], [2.336, 0.606, 7.673], [7.402, 0.158, 11.909], [7.866, 4.524, 5.955], [0.069, 2.205, 12.387], [9.377, 0.523, 6.508], [7.292, 7.122, 5.946], [1.704, 3.716, 6.059], [3.676, 7.601, 5.206], [1.979, 0.696, 6.078], [1.661, 8.405, 12.348], [6.111, 7.282, 12.427], [3.804, 6.419, 7.386], [4.608, 0.813, 9.02], [5.726, 3.925, 11.484], [5.879, 0.375, 11.379], [8.884, 2.026, 6.055], [8.414, 7.812, 8.923], [9.402, 3.874, 7.965], [4.685, 5.792, 8.577], [0.396, 0.261, 5.93], [1.872, 3.588, 10.452], [4.184, 4.418, 11.641], [2.661, 4.949, 5.496], [9.754, 5.168, 8.87], [0.123, 4.007, 5.697], [0.262, 5.09, 12.727], [7.533, 2.853, 13.495], [6.636, 5.168, 11.038], [7.554, 7.475, 10.252], [7.172, 8.71, 6.378], [9.238, 5.24, 12.095], [5.93, 2.797, 10.312], [8.358, 9.813, 6.009], [4.127, 9.036, 5.885], [3.829, 6.07, 5.803], [2.122, 2.226, 5.502], [6.266, 6.744, 10.881], [5.071, 1.418, 10.457], [5.762, 9.239, 5.712], [9.621, 8.81, 9.303], [8.877, 1.812, 17.508], [7.404, 3.176, 17.038], [2.346, 3.317, 13.086], [3.87, 9.308, 21.26], [0.368, 5.427, 22.739], [2.117, 1.472, 22.363], [3.995, 8.074, 17.192], [7.366, 4.064, 21.27], [5.691, 5.664, 18.612], [2.118, 6.724, 22.368], [9.108, 5.474, 20.788], [7.37, 7.872, 22.794], [9.106, 0.224, 20.776], [0.368, 7.87, 22.79], [0.381, 1.552, 19.062], [0.368, 4.061, 21.265], [7.37, 10.0, 19.176], [3.812, 9.471, 19.091], [7.36, 4.289, 19.048], [5.621, 8.194, 20.979], [3.601, 1.891, 15.658], [2.117, 5.473, 20.784], [3.716, 1.516, 18.689], [0.232, 8.076, 17.202], [7.365, 2.619, 22.792], [7.367, 9.31, 21.26], [9.114, 2.948, 20.976], [9.076, 5.68, 18.624], [9.117, 8.194, 20.976], [0.367, 9.309, 21.261], [7.362, 0.177, 22.734], [0.34, 4.286, 19.138], [7.376, 8.008, 16.786], [2.625, 9.807, 16.865], [9.114, 1.474, 22.362], [5.616, 2.948, 20.978], [2.065, 0.351, 18.674], [5.619, 5.476, 20.786], [5.547, 9.917, 14.32], [3.906, 6.747, 18.774], [0.244, 3.002, 17.559], [7.526, 2.915, 15.088], [3.869, 0.174, 22.733], [2.119, 2.945, 20.973], [0.368, 2.617, 22.785], [9.215, 0.222, 18.638], [5.615, 0.225, 20.774], [3.868, 7.869, 22.79], [7.419, 6.896, 18.683], [2.118, 8.194, 20.976], [5.657, 6.876, 16.953], [5.619, 6.723, 22.372], [5.592, 4.284, 17.047], [4.029, 3.054, 17.443], [5.616, 1.47, 22.363], [0.528, 8.502, 15.014], [3.961, 4.268, 19.127], [0.36, 0.177, 22.732], [5.505, 0.191, 18.642], [5.982, 1.842, 17.636], [2.127, 5.67, 18.612], [9.028, 9.39, 17.126], [9.168, 4.29, 17.144], [0.448, 9.451, 18.902], [7.365, 5.427, 22.75], [9.117, 6.725, 22.372], [3.865, 2.617, 22.792], [3.868, 4.061, 21.266], [2.115, 0.222, 20.78], [1.464, 1.422, 16.95], [3.868, 5.427, 22.742], [0.329, 6.77, 18.807], [10.209, 10.112, 12.832], [2.438, 0.666, 15.629], [1.068, 0.702, 14.595], [2.9, 9.852, 14.307], [6.093, 3.324, 12.925], [0.639, 3.518, 13.43], [1.081, 9.416, 13.752], [9.187, 6.887, 16.866], [2.155, 4.047, 17.305], [4.399, 8.921, 13.875], [7.435, 7.758, 14.791], [0.356, 3.388, 15.026], [4.109, 7.773, 15.096], [2.09, 7.142, 17.085]]}, "structure_after_r2SCAN": {"cell_angstrom": [10.5, 10.5, 28.0], "elements": "O O Si O O O O Si O O O Si O O O Si O Si Si O O O O O O O Si O Si Si O O O Si O O Si O Si O Si O O O O Si O O Si O Si O O O O Si O O Si O O Si Si O O Si Si O Si Si O O O Hf O Hf O Hf Hf Hf Hf Hf O O O O O Hf O O O O O O O Hf O Hf O Hf O Hf O O Hf O Hf O Hf O O O Hf O O O O Hf O O O O O Hf O Hf Hf O O O Hf O Hf O O O O Hf O Hf O O O O O V O O O V V O O V O O O O", "tags": "01110110011110011111010011011001010100000110011000001100011110110000110111122212122222121112121122212221112212111122212212121121121111112222212111111111111111", "positions_angstrom": [[8.967, 6.445, 8.249], [2.104, 0.048, 11.968], [3.06, 3.272, 11.561], [5.035, 6.768, 9.836], [9.405, 0.626, 8.135], [8.709, 6.552, 12.559], [9.374, 4.994, 10.451], [9.169, 3.607, 6.38], [5.308, 5.463, 5.421], [5.902, 8.886, 16.816], [7.766, 9.133, 12.511], [7.661, 7.657, 13.168], [4.152, 8.682, 11.778], [7.286, 8.563, 8.012], [1.901, 3.538, 7.662], [0.543, 0.498, 11.886], [8.124, 0.068, 10.343], [2.057, 4.37, 9.032], [9.474, 10.36, 9.523], [2.754, 9.444, 9.709], [4.008, 9.13, 7.501], [3.656, 4.679, 9.102], [6.119, 5.39, 7.854], [0.86, 5.498, 8.922], [3.738, 1.852, 11.237], [7.929, 1.264, 12.657], [3.455, 10.267, 8.497], [8.662, 3.811, 12.728], [2.712, 9.156, 11.296], [6.698, 5.622, 6.302], [3.082, 10.198, 5.339], [0.205, 0.489, 10.321], [2.336, 0.606, 7.673], [7.4, 0.019, 11.788], [7.866, 4.524, 5.955], [0.22, 1.977, 12.44], [9.377, 0.523, 6.508], [7.292, 7.122, 5.946], [1.704, 3.716, 6.059], [3.676, 7.601, 5.206], [1.979, 0.696, 6.078], [1.671, 8.108, 12.041], [6.154, 7.209, 12.459], [3.804, 6.419, 7.386], [4.608, 0.813, 9.02], [5.777, 3.866, 11.471], [5.849, 0.279, 11.368], [8.884, 2.026, 6.055], [8.414, 7.812, 8.923], [9.402, 3.874, 7.965], [4.685, 5.792, 8.577], [0.396, 0.261, 5.93], [1.896, 3.582, 10.455], [4.242, 4.371, 11.629], [2.661, 4.949, 5.496], [9.754, 5.168, 8.87], [0.123, 4.007, 5.697], [0.32, 4.955, 12.757], [7.639, 2.698, 13.336], [6.662, 5.127, 11.021], [7.56, 7.455, 10.252], [7.172, 8.71, 6.378], [9.331, 5.138, 12.072], [5.958, 2.73, 10.31], [8.358, 9.813, 6.009], [4.127, 9.036, 5.885], [3.829, 6.07, 5.803], [2.122, 2.226, 5.502], [6.288, 6.696, 10.868], [5.079, 1.366, 10.465], [5.762, 9.239, 5.712], [9.666, 8.764, 9.254], [9.181, 1.268, 17.214], [7.692, 2.644, 16.849], [2.44, 3.244, 13.072], [4.181, 8.674, 20.925], [0.679, 4.793, 22.405], [2.428, 0.838, 22.029], [4.273, 7.503, 16.901], [7.676, 3.43, 20.935], [5.962, 5.09, 18.307], [2.429, 6.09, 22.033], [9.419, 4.84, 20.454], [7.681, 7.238, 22.46], [9.417, -0.41, 20.442], [0.679, 7.236, 22.456], [0.686, 0.964, 18.742], [0.678, 3.427, 20.931], [7.677, 9.251, 18.722], [4.109, 8.872, 18.767], [7.643, 3.702, 18.742], [5.932, 7.56, 20.645], [3.984, 1.209, 15.338], [2.428, 4.839, 20.45], [4.037, 0.926, 18.391], [0.542, 7.51, 16.913], [7.676, 1.985, 22.458], [7.678, 8.676, 20.926], [9.425, 2.314, 20.642], [9.378, 5.14, 18.334], [9.428, 7.56, 20.642], [0.678, 8.675, 20.927], [7.673, -0.457, 22.4], [0.674, 3.698, 18.816], [7.66, 7.643, 16.776], [2.865, 9.217, 16.577], [9.424, 0.839, 22.028], [5.927, 2.313, 20.644], [2.369, -0.212, 18.362], [5.93, 4.842, 20.452], [5.602, 9.51, 14.053], [4.188, 6.157, 18.476], [0.544, 2.446, 17.238], [7.762, 2.586, 14.901], [4.18, -0.46, 22.398], [2.43, 2.31, 20.639], [0.679, 1.983, 22.451], [9.551, -0.332, 18.32], [5.926, -0.41, 20.44], [4.179, 7.235, 22.456], [7.695, 6.324, 18.498], [2.429, 7.56, 20.641], [5.986, 6.387, 16.718], [5.93, 6.089, 22.038], [5.843, 3.73, 16.747], [4.308, 2.466, 17.112], [5.927, 0.836, 22.028], [0.673, 7.932, 14.726], [4.254, 3.659, 18.809], [0.671, -0.457, 22.398], [5.774, -0.367, 18.332], [6.292, 1.28, 17.368], [2.426, 5.08, 18.289], [9.445, 8.91, 16.791], [9.463, 3.761, 16.886], [0.768, 8.867, 18.611], [7.676, 4.793, 22.416], [9.428, 6.09, 22.038], [4.176, 1.982, 22.458], [4.179, 3.427, 20.932], [2.426, -0.412, 20.446], [1.883, 0.945, 16.67], [4.179, 4.792, 22.407], [0.643, 6.19, 18.508], [10.28, 9.812, 12.704], [2.761, 0.042, 15.33], [1.228, 0.145, 14.478], [3.018, 9.25, 14.02], [6.176, 3.238, 12.893], [0.738, 3.344, 13.392], [1.154, 8.991, 13.56], [9.423, 6.404, 16.649], [2.481, 3.509, 16.961], [4.646, 8.363, 13.539], [7.651, 7.62, 14.745], [0.564, 3.056, 14.977], [4.37, 7.265, 14.802], [2.385, 6.55, 16.761]]}, "run_times": ["melt and quench of 2 cells with the learned potential PET-MAD, 64 runs (158 atoms): 4,164 to 5,514 s each on 4 vCPUs (AMD EPYC).", "r²SCAN relaxation, 128 runs (158 atoms): 107 to 878 s each on 16 vCPUs (AMD EPYC, Intel Xeon).", "HSE06 single point, 4 runs (158 atoms): 490 to 1,251 s each on 16 vCPUs (AMD EPYC, Intel Xeon)."]}